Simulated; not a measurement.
{"formula": "CsPO2N2H4", "space_group": "P4_32_12", "property": "orbital make-up of the electronic states", "method": {"name": "r²SCAN, with Löwdin's projections of the states", "program": "our DFT code", "known_error": "In our tests on 61 crystals, our DFT code and VASP agreed within 0.05 eV on a centre and 1 point on a share nine times in ten, but another choice of orbitals often changes a share by 10 to 60% of itself, and typically moves a centre by 0.1 eV, or by 0.3 for an early metal's d and 0.7 for a metal's p."}, "notes": ["Our DFT code projects the states on free atoms' orbitals, made orthogonal by Löwdin's method, and our own script averages over energy, so counts and shares are approximate.", "A shell's centre is the mean energy of the middle 80% of its filled states, over all its element's atoms, and its marks are the means around their 10% and 90% points. Its count includes its share of the bonds, so a formally empty shell has one too.", "What a shell has below the lowest energy that is counted, as in the 2s bands of N, O and F, is left out, so its count can be short.", "Energies are from the valence-band top, and states are counted down to −12 eV, or −17 for Cs 5p. A shell may have gaps between its marks, so its centre is a mean and needn't be a level. Weight in a distant band can pull a mark far out, and the centre too.", "The shares of the highest filled and the lowest empty state are means over any states that are degenerate with them. Those within 0.3 eV can differ, since a flatter band nearby can outweigh that state.", "The empty d shell of Cs isn't projected on, so the other atoms' shares take in part of that weight.", "These states are calculated without spin–orbit coupling, which would split Cs 5p.", "The remaining notes are on the crystal's structure and ground state.", "The gap in r²SCAN is typically 20 to 30% too narrow, by our tests."], "caution": "Some of these results are doubtful; see the notes after them.", "values": {"filled_shells": {"Cs 5p": {"electrons_per_atom": 6.0, "centre_eV": -6.36, "lower_mark_eV": -7.0, "upper_mark_eV": -5.6}, "P 3p": {"electrons_per_atom": 1.3, "centre_eV": -5.37, "lower_mark_eV": -7.3, "upper_mark_eV": -2.6}, "O 2p": {"electrons_per_atom": 5.1, "centre_eV": -2.08, "lower_mark_eV": -5.2, "upper_mark_eV": -0.9}, "N 2p": {"electrons_per_atom": 4.4, "centre_eV": -4.24, "lower_mark_eV": -7.7, "upper_mark_eV": -0.4}, "H 1s": {"electrons_per_atom": 0.5, "centre_eV": -6.67, "lower_mark_eV": -8.0, "upper_mark_eV": -4.1}}, "shares_within_0.3_eV_of_the_valence_band_top_percent": {"N 2p": 82, "O 2p": 13, "the rest": 4}, "shares_within_0.3_eV_of_the_conduction_band_bottom_percent": {"H 1s": 9, "O 2p": 1, "N 2p": 1, "the rest": 89}, "shares_of_the_highest_filled_state_percent": {"N 2p": 82, "O 2p": 14, "the rest": 3}, "shares_of_the_lowest_empty_state_percent": {"H 1s": 9, "the rest": 91}}, "structure": {"cell": {"a": 5.603, "c": 15.452}, "sites": [["Cs", "4a", 0.1421, 0.1421, 0], ["P", "4a", 0.6015, 0.6015, 0], ["O", "8b", 0.1354, 0.1458, 0.7931], ["N", "8b", 0.1344, 0.691, 0.1717], ["H", "8b", 0.0173, 0.3726, 0.441], ["H", "8b", 0.2139, 0.2177, 0.6136]], "relaxed_in": "r²SCAN", "starting_structure": "a calculated one from the Materials Project"}, "ground_state": {"method": "r²SCAN", "program": "our DFT code", "energy_above_hull_meV_per_atom": 0, "magnetic_order": "none"}, "notes_on_the_results": {"notes": ["The highest energy at which Cs 5p holds most of the states is −6.03 eV, with no empty range between that and the next filled states.", "The rest of the states lies in shells that aren't named, such as most elements' outer s, or in no orbital, as between the atoms. At the conduction-band bottom it is so large that the named shells are a poor description. Most metals' empty p shells aren't projected on, so their neighbours' counts and shares take in part of that weight."]}, "run_times": {"this_property": ["Our DFT code, r²SCAN single point with density of states (40 atoms, 75 k-points, 400-point k-mesh for the density of states): 63 s on 16 vCPUs (AMD EPYC)."]}}